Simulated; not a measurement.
{"formula": "Ba4AgAuO6", "space_group": "Cmcm", "property": "infrared spectrum", "method": {"name": "r²SCAN, from the harmonic vibrations at Γ and the Born charges", "program": "dft", "known_error": "In our tests of r²SCAN on 200 measured infrared and Raman lines of 41 crystals, half of the frequencies were within 1.6% and nine in ten within 7%, soft ones worst, but no intensity was compared with a measurement."}, "notes": ["By symmetry, the optical modes are 9Ag + 10B1g + 7B2g + 7B3g, seen in Raman spectra alone; 10B1u + 12B2u + 8B3u, seen in infrared spectra alone; and 6Au, seen in neither.", "Only a few kinds of bond are examined in naming a mode's motion, so it may also stretch others.", "The lines are at their harmonic, transverse frequencies. Stability away from Γ wasn't calculated. Intensities are areas, averaged over directions and for a mole of the formula as it's written. A relative one has the largest as 100, and is null where symmetry forbids the line. Brackets give the direction of the field that is absorbed. Only the main shares of the kinetic energy are given.", "The values leave out spin–orbit coupling.", "The remaining notes are on the crystal's structure and ground state.", "r²SCAN puts Cu's and Ag's filled d levels too high, so such a compound's gap is typically 0.8 to 1.5 eV too narrow, and can close."], "caution": "Some of these results are doubtful; see the notes after them.", "values": {"infrared_active_lines": 30, "strongest_line_cm-1": 505, "its_intensity_km_per_mol": 1076, "total_intensity_km_per_mol": 6573, "highest_polar_longitudinal_frequency_cm-1": 607, "lines": [{"frequency_cm-1": 51, "symmetry": "B1u (∥ c)", "relative_intensity": 0, "raman_active": false, "kinetic_energy": "Ba 49%, Au 40%"}, {"frequency_cm-1": 55, "symmetry": "Au", "relative_intensity": null, "raman_active": false, "kinetic_energy": "Ba 52%, Au 37%"}, {"frequency_cm-1": 63, "symmetry": "Ag", "relative_intensity": null, "raman_active": true, "kinetic_energy": "Ba 67%, Ag 29%"}, {"frequency_cm-1": 63, "symmetry": "B1g", "relative_intensity": null, "raman_active": true, "kinetic_energy": "Ba 65%, Ag 26%"}, {"frequency_cm-1": 70, "symmetry": "B1g", "relative_intensity": null, "raman_active": true, "kinetic_energy": "Ba 98%"}, {"frequency_cm-1": 71, "symmetry": "B2g", "relative_intensity": null, "raman_active": true, "kinetic_energy": "Ba 94%"}, {"frequency_cm-1": 75, "symmetry": "B2u (∥ b)", "relative_intensity": 1, "raman_active": false, "kinetic_energy": "Ba 50%, Au 30%, Ag 17%"}, {"frequency_cm-1": 84, "symmetry": "B2u (∥ b)", "relative_intensity": 0, "raman_active": false, "kinetic_energy": "Ba 65%, Au 30%"}, {"frequency_cm-1": 85, "symmetry": "B1u (∥ c)", "relative_intensity": 29, "raman_active": false, "kinetic_energy": "Ba 51%, Ag 19%, Au 16%"}, {"frequency_cm-1": 88, "symmetry": "B1g", "relative_intensity": null, "raman_active": true, "kinetic_energy": "Ba 99%"}, {"frequency_cm-1": 90, "symmetry": "B3u (∥ a)", "relative_intensity": 0, "raman_active": false, "kinetic_energy": "Ba 74%"}, {"frequency_cm-1": 91, "symmetry": "B2g", "relative_intensity": null, "raman_active": true, "kinetic_energy": "Ba 97%"}, {"frequency_cm-1": 91, "symmetry": "Au", "relative_intensity": null, "raman_active": false, "kinetic_energy": "Ba 93%"}, {"frequency_cm-1": 92, "symmetry": "B3g", "relative_intensity": null, "raman_active": true, "kinetic_energy": "Ag 84%"}, {"frequency_cm-1": 99, "symmetry": "B1u (∥ c)", "relative_intensity": 1, "raman_active": false, "kinetic_energy": "Ag 40%, Au 34%, Ba 22%"}, {"frequency_cm-1": 103, "symmetry": "B3u (∥ a)", "relative_intensity": 0, "raman_active": false, "kinetic_energy": "Ba 98%"}, {"frequency_cm-1": 104, "symmetry": "B1u (∥ c)", "relative_intensity": 3, "raman_active": false, "kinetic_energy": "Ba 46%, Au 36%"}, {"frequency_cm-1": 105, "symmetry": "B2u (∥ b)", "relative_intensity": 26, "raman_active": false, "kinetic_energy": "Ba 42%, Au 27%, Ag 23%"}, {"frequency_cm-1": 109, "symmetry": "B3g", "relative_intensity": null, "raman_active": true, "kinetic_energy": "Ba 93%"}, {"frequency_cm-1": 109, "symmetry": "B2g", "relative_intensity": null, "raman_active": true, "kinetic_energy": "Ba 88%"}, {"frequency_cm-1": 110, "symmetry": "B2u (∥ b)", "relative_intensity": 0, "raman_active": false, "kinetic_energy": "Ba 61%, Au 33%"}, {"frequency_cm-1": 115, "symmetry": "B1g", "relative_intensity": null, "raman_active": true, "kinetic_energy": "Ba 92%"}, {"frequency_cm-1": 116, "symmetry": "Ag", "relative_intensity": null, "raman_active": true, "kinetic_energy": "Ba 75%, Ag 22%"}, {"frequency_cm-1": 124, "symmetry": "Ag", "relative_intensity": null, "raman_active": true, "kinetic_energy": "Ba 56%, Ag 41%"}, {"frequency_cm-1": 125, "symmetry": "B2g", "relative_intensity": null, "raman_active": true, "kinetic_energy": "O 84%, Ba 16%"}, {"frequency_cm-1": 129, "symmetry": "B3u (∥ a)", "relative_intensity": 11, "raman_active": false, "kinetic_energy": "Au 50%, Ba 35%"}, {"frequency_cm-1": 132, "symmetry": "B2u (∥ b)", "relative_intensity": 0, "raman_active": false, "kinetic_energy": "Ba 43%, Ag 36%"}, {"frequency_cm-1": 132, "symmetry": "B1u (∥ c)", "relative_intensity": 0, "raman_active": false, "kinetic_energy": "Ba 64%, Au 24%"}, {"frequency_cm-1": 139, "symmetry": "Au", "relative_intensity": null, "raman_active": false, "kinetic_energy": "Ba 54%, Au 40%"}, {"frequency_cm-1": 139, "symmetry": "B3g", "relative_intensity": null, "raman_active": true, "kinetic_energy": "Ba 86%"}, {"frequency_cm-1": 145, "symmetry": "B1g", "relative_intensity": null, "raman_active": true, "kinetic_energy": "Ag 48%, Ba 30%, O 22%"}, {"frequency_cm-1": 145, "symmetry": "B2u (∥ b)", "relative_intensity": 0, "raman_active": false, "kinetic_energy": "Ba 77%, Au 19%"}, {"frequency_cm-1": 147, "symmetry": "B3u (∥ a)", "relative_intensity": 23, "raman_active": false, "kinetic_energy": "Ag 57%, Ba 33%"}, {"frequency_cm-1": 154, "symmetry": "Ag", "relative_intensity": null, "raman_active": true, "kinetic_energy": "Ba 98%"}, {"frequency_cm-1": 174, "symmetry": "B1g", "relative_intensity": null, "raman_active": true, "kinetic_energy": "O 86%"}, {"frequency_cm-1": 191, "symmetry": "B2g", "relative_intensity": null, "raman_active": true, "kinetic_energy": "O 98%"}, {"frequency_cm-1": 197, "symmetry": "B1u (∥ c)", "relative_intensity": 50, "raman_active": false, "kinetic_energy": "O 79%"}, {"frequency_cm-1": 199, "symmetry": "Au", "relative_intensity": null, "raman_active": false, "kinetic_energy": "O 99%"}, {"frequency_cm-1": 199, "symmetry": "B2g", "relative_intensity": null, "raman_active": true, "kinetic_energy": "O 97%"}, {"frequency_cm-1": 204, "symmetry": "B1g", "relative_intensity": null, "raman_active": true, "kinetic_energy": "O 91%"}, {"frequency_cm-1": 207, "symmetry": "B2u (∥ b)", "relative_intensity": 61, "raman_active": false, "kinetic_energy": "O 90%"}, {"frequency_cm-1": 208, "symmetry": "B3u (∥ a)", "relative_intensity": 0, "raman_active": false, "kinetic_energy": "O 98%"}, {"frequency_cm-1": 217, "symmetry": "Ag", "relative_intensity": null, "raman_active": true, "kinetic_energy": "O 91%"}, {"frequency_cm-1": 218, "symmetry": "B3g", "relative_intensity": null, "raman_active": true, "kinetic_energy": "O 94%"}, {"frequency_cm-1": 227, "symmetry": "B1g", "relative_intensity": null, "raman_active": true, "kinetic_energy": "O 99%"}, {"frequency_cm-1": 260, "symmetry": "B1u (∥ c)", "relative_intensity": 0, "raman_active": false, "kinetic_energy": "O 95%"}, {"frequency_cm-1": 261, "symmetry": "B2u (∥ b)", "relative_intensity": 0, "raman_active": false, "kinetic_energy": "O 97%"}, {"frequency_cm-1": 276, "symmetry": "Ag", "relative_intensity": null, "raman_active": true, "kinetic_energy": "O 97%"}, {"frequency_cm-1": 287, "symmetry": "B1u (∥ c)", "relative_intensity": 23, "raman_active": false, "kinetic_energy": "O 93%"}, {"frequency_cm-1": 303, "symmetry": "B1u (∥ c)", "relative_intensity": 11, "raman_active": false, "kinetic_energy": "O 92%"}, {"frequency_cm-1": 303, "symmetry": "B2u (∥ b)", "relative_intensity": 40, "raman_active": false, "kinetic_energy": "O 91%"}, {"frequency_cm-1": 309, "symmetry": "B2g", "relative_intensity": null, "raman_active": true, "kinetic_energy": "O 99%"}, {"frequency_cm-1": 313, "symmetry": "B3g", "relative_intensity": null, "raman_active": true, "kinetic_energy": "O 92%"}, {"frequency_cm-1": 334, "symmetry": "B1g", "relative_intensity": null, "raman_active": true, "kinetic_energy": "O 98%"}, {"frequency_cm-1": 338, "symmetry": "B2u (∥ b)", "relative_intensity": 4, "raman_active": false, "kinetic_energy": "O 96%"}, {"frequency_cm-1": 357, "symmetry": "Au", "relative_intensity": null, "raman_active": false, "kinetic_energy": "O 94%"}, {"frequency_cm-1": 364, "symmetry": "B3u (∥ a)", "relative_intensity": 38, "raman_active": false, "kinetic_energy": "O 94%"}, {"frequency_cm-1": 428, "symmetry": "Ag", "relative_intensity": null, "raman_active": true, "kinetic_energy": "O 100%", "motion": "stretches Ag–O"}, {"frequency_cm-1": 433, "symmetry": "B2u (∥ b)", "relative_intensity": 0, "raman_active": false, "kinetic_energy": "O 99%", "motion": "stretches Ag–O"}, {"frequency_cm-1": 452, "symmetry": "B3u (∥ a)", "relative_intensity": 98, "raman_active": false, "kinetic_energy": "O 87%", "motion": "stretches Ag–O"}, {"frequency_cm-1": 454, "symmetry": "B1g", "relative_intensity": null, "raman_active": true, "kinetic_energy": "O 87%", "motion": "stretches Ag–O"}, {"frequency_cm-1": 504, "symmetry": "Au", "relative_intensity": null, "raman_active": false, "kinetic_energy": "O 89%", "motion": "stretches Au–O"}, {"frequency_cm-1": 505, "symmetry": "B3u (∥ a)", "relative_intensity": 100, "raman_active": false, "kinetic_energy": "O 88%", "motion": "stretches Au–O"}, {"frequency_cm-1": 531, "symmetry": "B3g", "relative_intensity": null, "raman_active": true, "kinetic_energy": "O 100%", "motion": "stretches Au–O"}, {"frequency_cm-1": 534, "symmetry": "Ag", "relative_intensity": null, "raman_active": true, "kinetic_energy": "O 100%", "motion": "stretches Au–O"}, {"frequency_cm-1": 552, "symmetry": "B1u (∥ c)", "relative_intensity": 42, "raman_active": false, "kinetic_energy": "O 87%", "motion": "stretches Au–O and Ag–O"}, {"frequency_cm-1": 557, "symmetry": "B3g", "relative_intensity": null, "raman_active": true, "kinetic_energy": "O 100%", "motion": "stretches Au–O and Ag–O"}, {"frequency_cm-1": 562, "symmetry": "Ag", "relative_intensity": null, "raman_active": true, "kinetic_energy": "O 100%", "motion": "stretches Au–O and Ag–O"}, {"frequency_cm-1": 584, "symmetry": "B2u (∥ b)", "relative_intensity": 45, "raman_active": false, "kinetic_energy": "O 88%", "motion": "stretches Au–O and Ag–O"}]}, "structure": {"cell": {"a": 13.258, "b": 5.807, "c": 11.431}, "sites": [["Ag", "4c", 0, 0.4052, 0.25], ["Ba", "8e", 0.3536, 0, 0], ["Ba", "8g", 0.1457, 0.9338, 0.25], ["Au", "4a", 0, 0, 0], ["O", "8e", 0.1538, 0, 0], ["O", "8f", 0, 0.27, 0.6089], ["O", "8g", 0.1598, 0.4022, 0.25]], "relaxed_in": "r²SCAN", "starting_structure": "a measured one from the Crystallography Open Database"}, "ground_state": {"method": "r²SCAN", "program": "dft", "energy_above_hull_meV_per_atom": 0, "magnetic_order": "none"}, "notes_on_the_results": {"notes": ["The second strongest line, at 452 cm⁻¹, is 98% as strong as the strongest, so a small error could make them change places.", "The Born charges, as means over directions and each element's atoms, are 0.70 for Ag, 2.78 for Ba, 1.51 for Au and −2.22 for O. A line's dipole needn't follow from the mean Born charges, since their principal values run from 0.27 to 1.42 for Ag, from −0.32 to 2.58 for Au and from −3.18 to −1.49 for O."]}, "run_times": {"this_property": ["r²SCAN DFPT Γ-point phonons, permittivity and Born charges with their ground state (24 atoms, 40 k-points, further k-points of its own for the field's response): 8.4 min on 16 vCPUs (Intel Xeon)."]}}